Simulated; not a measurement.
{"formula": "Fe5Co6Ir", "space_group": "Cmmm", "property": "electric field gradients and quadrupole couplings", "method": {"name": "r²SCAN", "program": "dft", "known_error": "These runs use the DFT code's usual PAW data, as the ground state did."}, "notes": ["The gradients are for atoms at rest. Vzz is the tensor's principal value of largest size. A coupling is the size of eQVzz/h, for the isotope's tabulated quadrupole moment Q (Stone, IAEA, INDC(NDS)-0833, 2021). A site's number counts its element's sites in the structure's order.", "Spin–orbit coupling is left out, which can move the gradients at and beside Ir. In our tests it moved some heavy elements' by next to nothing, and Bi's in Bi₂Se₃ by over half.", "The gradients are those of the magnetic state, whose order, uneven filling of the orbitals or slight distortion can give a site a gradient or an asymmetry that the structure's symmetry forbids. Where it makes a site's atoms differ, the largest is given. An NQR line leaves out the hyperfine field of that order, which would split it.", "The remaining notes are on the crystal's structure and ground state.", "r²SCAN puts the magnetic metals Cr, Fe and Co too low in energy beside many of their compounds, so one that has been made can seem unstable, most of all where that element is among its competing phases.", "The magnetic orders were compared without spin–orbit coupling, which is strong on Ir, and can change which is lowest.", "r²SCAN can give a metal moments that are too large, or that the real one lacks, and can choose the wrong order."], "caution": "Some of these results are doubtful; see the notes after them.", "structure": {"cell": {"a": 4.035, "b": 12.123, "c": 5.751}, "sites": [["Fe", "2a", 0, 0, 0], ["Fe", "4i", 0, 0.333, 0], ["Fe", "4j", 0, 0.3354, 0.5], ["Co", "4l", 0, 0.5, 0.2385], ["Co", "8n", 0, 0.1696, 0.2465], ["Ir", "2d", 0, 0, 0.5]], "relaxed_in": "r²SCAN", "starting_structure": "a calculated one from the Alexandria database"}, "values": {"sites": {"Fe1": {"Vzz_1e21_V_per_m2": -1.6, "asymmetry": 0.52}, "Fe2": {"Vzz_1e21_V_per_m2": -0.68, "asymmetry": 0.88}, "Fe3": {"Vzz_1e21_V_per_m2": 0.03}, "Co1": {"Vzz_1e21_V_per_m2": 0.63, "asymmetry": 0.89, "isotope": "59Co", "quadrupole_coupling_size_MHz": 6.36, "highest_NQR_line_MHz": 1.25}, "Co2": {"Vzz_1e21_V_per_m2": -0.66, "asymmetry": 0.78, "isotope": "59Co", "quadrupole_coupling_size_MHz": 6.74, "highest_NQR_line_MHz": 1.35}, "Ir": {"Vzz_1e21_V_per_m2": 2.7, "asymmetry": 0.16, "Vzz_axis": "along c", "isotope": "191Ir", "quadrupole_coupling_size_MHz": 53.3, "highest_NQR_line_MHz": 26.7}}}, "ground_state": {"method": "r²SCAN", "program": "dft", "energy_above_hull_meV_per_atom": 18, "magnetic_order": "ferromagnetic"}, "notes_on_the_results": {"notes": ["By Löwdin's projections in the DFT code, Ir's d orbitals hold 8.14 electrons, and dxy + dx²−y² − (dxz + dyz)/2 − dz² is +0.04, with z along the axis of Vzz. These counts move charge from anions to cations, so they compare only between sites with like neighbours, and to about 0.03 electron. A positive imbalance makes Vzz more positive, but uneven p orbitals, which aren't counted, often outweigh it.", "The gradient at Ir is less sure than the known error says.", "At Fe1, Fe2, Fe3, Co1 and Co2, a coarser mesh of k-points may change the gradient by up to a quarter, or by 0.04 × 10²¹ V/m² where it is small.", "At Fe3 the asymmetry comes out as 0.74. Only Vzz is given as a value, and it shows only that the gradient is near zero, since in a metal so small a one may be mostly the k-mesh's noise.", "Where the asymmetry is near 1, Vzz's sign and axis say little."]}, "run_times": {"this_property": ["r²SCAN single point with electric field gradients (12 atoms, 1,344 k-points, spin-polarised): 77 s on 16 vCPUs (Intel Xeon).", "r²SCAN single point with electric field gradients on a coarser k-mesh as a check (12 atoms, 576 k-points, spin-polarised): 1.9 min on 4 vCPUs (Intel Xeon).", "r²SCAN single point (12 atoms, 576 k-points, spin-polarised): 77 s on 16 vCPUs (AMD EPYC).", "Together these used 49 vCPU-minutes."]}}